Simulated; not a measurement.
{"formula": "La2Pd3PtSb4", "space_group": "P-4m2", "property": "Bader charges", "method": {"name": "r²SCAN, with Bader's analysis of the density", "program": "our DFT code", "known_error": "In our tests on over 100 crystals, our DFT code's and VASP's mean charges of an element differed by 0.01 e in the median, and by about 0.3 e at most, in perchlorates, where our DFT code's match a calculation with all the electrons."}, "notes": ["Sites are numbered by element in the order of the structure's list, and are given only where an element's atoms differ by 0.05 e or more.", "A Bader charge is not an oxidation state: in a salt it's usually smaller, and in an alloy it also counts how the atoms share the space.", "Our own script averages the atoms' charges, and gives any maximum of the density on a bond between two like atoms of a non-metal or metalloid to those atoms.", "Electrons between the atoms, as in an electride, count as an atom's unless the density has a maximum there.", "The values leave out spin–orbit coupling."], "structure": {"cell": {"a": 4.698, "c": 10.412}, "sites": [["La", "2g", 0, 0.5, 0.2398], ["Pd", "1a", 0, 0, 0], ["Pd", "2g", 0, 0.5, 0.6237], ["Pt", "1b", 0.5, 0.5, 0], ["Sb", "1c", 0.5, 0.5, 0.5], ["Sb", "1d", 0, 0, 0.5], ["Sb", "2g", 0, 0.5, 0.8734]], "relaxed_in": "r²SCAN", "starting_structure": "a calculated one from the Alexandria database"}, "values": {"mean_charges_e": {"La": 1.62, "Pd": -0.72, "Pt": -1.06, "Sb": -0.01}, "charges_of_unlike_sites_e": {"Pd1": -0.6, "Pd2": -0.78, "Sb1": -0.04, "Sb2": -0.03, "Sb3": 0.02}, "mean_basin_volumes_Å3": {"La": 23.4, "Pd": 21.1, "Pt": 24.1, "Sb": 23.9}}, "ground_state": {"method": "r²SCAN", "program": "our DFT code", "energy_above_hull_meV_per_atom": 23, "magnetic_order": "none"}, "run_times": {"this_property": ["Our DFT code, r²SCAN single point with Bader charges (10 atoms, 384 k-points): 48 s on 4 vCPUs (AMD EPYC)."]}}